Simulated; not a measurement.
{"formula": "CdPd3O4", "space_group": "Pm-3n", "property": "plasma frequency and Fermi velocity", "method": {"name": "r²SCAN", "program": "The DFT code and BoltzTraP2 26.3.1", "known_error": "In our tests on 28 metals, its plasma frequencies missed the measured ones by 13% in the median and were mostly too high, most of all in the magnets Fe and FeSn, at 1.7 and 2.6 times the measured."}, "notes": ["BoltzTraP2 interpolated the bands from 728 irreducible k-points. The sums over the Fermi surface are at 300 K, without spin–orbit coupling. The plasma frequency is Drude's, unscreened. All electrons are taken to have one mean free path λ, which isn't calculated. Correlations that make electrons heavier are left out."], "caution": "Some of these results are doubtful; see the notes after them.", "structure": {"cell": {"a": 5.758}, "sites": [["Cd", "2a", 0, 0, 0], ["Pd", "6c", 0.25, 0, 0.5], ["O", "8e", 0.25, 0.25, 0.25]], "relaxed_in": "r²SCAN", "starting_structure": "a measured one from the Crystallography Open Database"}, "values": {"plasma_frequency_eV": 1.01, "rms_fermi_velocity_1e5_m_per_s": 1.81, "resistivity_times_mean_free_path_1e-16_ohm_m2": 98.7}, "ground_state": {"method": "r²SCAN", "program": "dft", "energy_above_hull_meV_per_atom": 0, "magnetic_order": "none"}, "notes_on_the_results": {"notes": ["On their own k-mesh, these sums have 0.14 states per eV and atom at the Fermi level.", "In this method it has few carriers, whose number rests on a slight overlap of the bands, so these figures are only rough.", "The remaining notes are on the crystal's structure and ground state.", "The ground state's bands, in r²SCAN, touch or overlap only slightly, and that functional can close a real gap."]}, "run_times": {"this_property": ["r²SCAN single point with band energies, 3 runs (16 atoms, 256 k-points): from 14 s (bands at 28 k-points) to 23 s (bands at 55 k-points) on 4 vCPUs (AMD EPYC), summing to 55 s.", "r²SCAN single point with band energies, 9 runs (16 atoms, 256 k-points): from 13 s (bands at 140 k-points) to 31 s (bands at 728 k-points) on 16 vCPUs (AMD EPYC), summing to 2.8 min.", "BoltzTraP2, band interpolation and Boltzmann transport, 5 runs (16 atoms, 5 bands): from 2 s (28 irreducible k-points) to 10 s (728 irreducible k-points) on 4 vCPUs, summing to 22 s.", "Together these used 49 vCPU-minutes."]}}